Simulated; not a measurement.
{"formula": "Mn2RhIr9", "space_group": "P4/mmm", "property": "Bader charges", "method": {"name": "r²SCAN, with Bader's analysis of the density", "program": "our DFT code", "known_error": "In our tests on over 100 crystals, our DFT code's and VASP's mean charges of an element differed by 0.01 e in the median, and by about 0.3 e at most, in perchlorates, where our DFT code's match a calculation with all the electrons."}, "notes": ["Sites are numbered by element in the order of the structure's list, and are given only where an element's atoms differ by 0.05 e or more.", "A Bader charge is not an oxidation state: in a salt it's usually smaller, and in an alloy it also counts how the atoms share the space.", "Our own script averages the atoms' charges, and gives any maximum of the density on a bond between two like atoms of a non-metal or metalloid to those atoms.", "Electrons between the atoms, as in an electride, count as an atom's unless the density has a maximum there.", "The values leave out spin–orbit coupling.", "The remaining notes are on the crystal's structure and ground state.", "r²SCAN can give a metal moments that are too large, or that the real one lacks, and can choose the wrong order."], "structure": {"cell": {"a": 3.822, "c": 11.48}, "sites": [["Mn", "2g", 0, 0, 0.3335], ["Rh", "1a", 0, 0, 0], ["Ir", "1c", 0.5, 0.5, 0], ["Ir", "2e", 0, 0.5, 0.5], ["Ir", "2h", 0.5, 0.5, 0.3341], ["Ir", "4i", 0, 0.5, 0.1668]], "relaxed_in": "r²SCAN", "starting_structure": "a calculated one from the Alexandria database"}, "values": {"mean_charges_e": {"Mn": 1.02, "Rh": 0.18, "Ir": -0.25}, "charges_of_unlike_sites_e": {"Ir1": -0.08, "Ir2": -0.34, "Ir3": -0.32, "Ir4": -0.2}, "mean_basin_volumes_Å3": {"Mn": 9.0, "Rh": 12.6, "Ir": 15.2}}, "ground_state": {"method": "r²SCAN", "program": "our DFT code", "energy_above_hull_meV_per_atom": 23, "magnetic_order": "antiferromagnetic"}, "run_times": {"this_property": ["Our DFT code, r²SCAN single point with Bader charges (12 atoms, 486 k-points, spin-polarised): 26 s on 16 vCPUs (AMD EPYC)."]}}